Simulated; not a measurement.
{"formula": "Na[B(OH)3][B3O3F2(OH)2]", "space_group": "P-1", "property": "Bader charges", "method": {"name": "r²SCAN, with Bader's analysis of the density", "program": "our DFT code", "known_error": "In our tests on over 100 crystals, our DFT code's and VASP's mean charges of an element differed by 0.01 e in the median, and by about 0.3 e at most, in perchlorates, where our DFT code's match a calculation with all the electrons."}, "notes": ["Sites are numbered by element in the order of the structure's list, and are given only where an element's atoms differ by 0.05 e or more.", "A Bader charge is not an oxidation state: in a salt it's usually smaller, and in an alloy it also counts how the atoms share the space.", "Our own script averages the atoms' charges, and gives any maximum of the density on a bond between two like atoms of a non-metal or metalloid to those atoms.", "The remaining notes are on the crystal's structure and ground state.", "The gap in r²SCAN is typically 20 to 30% too narrow, by our tests."], "values": {"mean_charges_e": {"Na": 0.92, "H": 0.65, "B": 2.44, "O": -1.52, "F": -0.87}, "charges_of_unlike_sites_e": {"B1": 2.43, "B2": 2.43, "B3": 2.43, "B4": 2.48, "O1": -1.48, "O2": -1.63, "O3": -1.47, "O4": -1.46, "O5": -1.47, "O6": -1.62, "O7": -1.47, "O8": -1.62}, "mean_basin_volumes_Å3": {"Na": 8.5, "H": 1.6, "B": 1.5, "O": 18.1, "F": 15.7}}, "structure": {"cell": {"a": 6.695, "b": 8.006, "c": 8.204, "alpha": 114.42, "beta": 92.39, "gamma": 91.92}, "sites": [["Na", "2i", 0.238, 0.3736, 0.4227], ["H", "2i", 0.2347, 0.9846, 0.1888], ["H", "2i", 0.2301, 0.3764, 0.0976], ["H", "2i", 0.2363, 0.3726, 0.7681], ["H", "2i", 0.2655, 0.6841, 0.9243], ["H", "2i", 0.2703, 0.8477, 0.3804], ["B", "2i", 0.2424, 0.0317, 0.9729], ["B", "2i", 0.2438, 0.1174, 0.7232], ["B", "2i", 0.2553, 0.629, 0.1382], ["B", "2i", 0.271, 0.7915, 0.6684], ["O", "2i", 0.2147, 0.0846, 0.1499], ["O", "2i", 0.2278, 0.1639, 0.9059], ["O", "2i", 0.2396, 0.253, 0.6645], ["O", "2i", 0.2408, 0.4958, 0.2006], ["O", "2i", 0.2534, 0.5789, 0.9569], ["O", "2i", 0.2608, 0.9385, 0.6092], ["O", "2i", 0.2716, 0.8124, 0.2505], ["O", "2i", 0.2846, 0.8574, 0.8624], ["F", "2i", 0.1001, 0.6674, 0.5982], ["F", "2i", 0.4347, 0.6837, 0.5961]], "relaxed_in": "r²SCAN", "starting_structure": "a calculated one from the Open Quantum Materials Database"}, "ground_state": {"method": "r²SCAN", "program": "our DFT code", "energy_above_hull_meV_per_atom": 0, "magnetic_order": "none"}, "run_times": {"this_property": ["Our DFT code, r²SCAN single point with Bader charges (40 atoms, 120 k-points): 38 s on 16 vCPUs (Intel Xeon)."]}}